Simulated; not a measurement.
{"formula": "SrIrO3", "space_group": "C2/c", "property": "magnetic ordering temperature, exchange couplings and magnons", "method": {"name": "r²SCAN linear response, with a classical Monte Carlo", "program": "The DFT code and UppASD 6.0.2"}, "notes": ["These values belong to the calculated collinear order, which may well not be the real one, and another order would have others.", "The spins are turned slightly, with all the electrons free to relax, and the energy is mapped on E = −Σ J e·e over pairs of unit vectors, so a positive J favours parallel spins.", "The Curie–Weiss temperature is much rougher than an ordering temperature, and can have the wrong sign where couplings compete.", "A coupling's neighbours are the number of such pairs that an atom of its first site has, on average.", "An element's sites are numbered as they come in the structure.", "The values leave out spin–orbit coupling.", "The remaining notes are on the crystal's structure and ground state.", "The crystal's structure is within 0.1 Å of space group R-3c.", "Without a U, r²SCAN can turn an insulating oxide or halide with moments into a metal.", "The magnetic orders were compared without spin–orbit coupling, which is strong on Ir, and can change which is lowest.", "r²SCAN can give a metal moments that are too large, or that the real one lacks, and can choose the wrong order."], "caution": "Some of these results are doubtful; see the notes after them.", "structure": {"cell": {"a": 9.409, "b": 5.671, "c": 5.496, "beta": 123.1}, "sites": [["Sr", "4e", 0, 0.2486, 0.25], ["Ir", "4c", 0.25, 0.25, 0], ["O", "4e", 0, 0.6749, 0.25], ["O", "8f", 0.2112, 0.0327, 0.679]], "relaxed_in": "r²SCAN", "starting_structure": "a calculated one from the Open Quantum Materials Database"}, "values": {"curie_temperature_K": 250, "mean_field_temperature_K": 410, "curie_weiss_temperature_K": 410, "model_keeps_the_order": true, "magnon_bandwidth_meV": 582, "spin_wave_stiffness_meV_Å2": 315, "exchange_stiffness_pJ_per_m": 2.0, "mean_spins_with_what_they_induce_μB": {"Ir": 0.99}, "chief_couplings": [{"pair": "Ir–Ir", "distance_Å": 3.95, "neighbours": 6, "J_meV": 23.8}, {"pair": "Ir–Ir", "distance_Å": 5.49, "neighbours": 6, "J_meV": -4.0}, {"pair": "Ir–Ir", "distance_Å": 5.67, "neighbours": 6, "J_meV": -4.0}, {"pair": "Ir–Ir", "distance_Å": 6.91, "neighbours": 6, "J_meV": 1.3}, {"pair": "Ir–Ir", "distance_Å": 7.89, "neighbours": 2, "J_meV": 1.5}, {"pair": "Ir–Ir", "distance_Å": 7.89, "neighbours": 4, "J_meV": 0.9}]}, "ground_state": {"method": "r²SCAN", "program": "dft", "energy_above_hull_meV_per_atom": 57, "magnetic_order": "ferromagnetic"}, "notes_on_the_results": {"notes": ["An oxide or a halide without a gap is often a false metal, whose couplings can be far from the real crystal's.", "In this calculation it is a metal. The moments on O1 (0.12 μB) and O2 (0.12 μB) count as induced, and not as spins. Induced moments are by Hirshfeld's partitioning.", "All of one atom's couplings add up to: Ir +106 meV. The model fades them out between 12 and 24 Å, and each sum is of the faded ones, though the chief couplings are given whole.", "In the model this order is stable against every small turn, so no spiral, canting or other order lies lower.", "Moments this small change their size as they turn, which the model leaves out, so the temperatures may be wrong by a factor of two or more. Couplings that oppose this order cancel 37% of those that favour it. The Monte Carlo's figure is sensitive to errors in that share.", "The magnons are from linear spin-wave theory without anisotropy. The higher magnons would be broadened by the electrons' spin flips. The model holds these small moments at a fixed size, so its magnons may be far off.", "The response is on a k-mesh of 729 points, with a smearing of 0.1 eV.", "A metal's distant couplings converge slowly. In our test on 142 metals of up to 16 atoms, by the force theorem, a k-mesh 1.5 times as fine, with the couplings faded out by 36 Å, changed the mean-field temperature by a median 1%. It changed those stiffnesses and magnon speeds that we would give as values by a median 3%, and one in ten by over 14%, and it reversed the order's stability against small turns in 9 of the metals.", "The remaining notes are on the crystal's structure and ground state.", "The gap with spin–orbit coupling isn't given, since it didn't pass our checks.", "The crystal lies 57 meV per atom above another structure of this formula, one built by analogy with a form of CaIrO₃, in space group Cmcm.", "Another structure of this formula, one from the Materials Project in space group C2/c, lies 21 meV per atom below the crystal."]}, "run_times": {"this_property": ["r²SCAN single point (10 atoms, 5×5×5 k-mesh, spin-polarised, light settings): 7 s on 4 vCPUs (AMD EPYC).", "r²SCAN single point with exchange couplings (10 atoms, 9×9×9 k-mesh, spin-polarised): 7.1 min on 8 vCPUs (Intel Xeon).", "UppASD, classical Heisenberg Monte Carlo temperature scan with the model's ground state and spin waves (2 spins and 936 couplings per cell, supercells of some thousands of spins): 6.2 min on 2 vCPUs (AMD EPYC).", "Together these used 70 vCPU-minutes."]}}